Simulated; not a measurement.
{"series": "on α-cristobalite SiO₂(101) with 4.9 single silanols per nm²: first SiH₂(NEt₂)₂ binds at O–H and loses NEt₂ as HNEt₂; and in this step the radical R takes a hydrogen from the grafted group's NEt₂", "what_changes": "the radical R", "about": "These values are gathered from the members' own records, and the series may have further members that aren't given here. A pair of members is compared in the methods that have both. The methods disagree on it if two put it in opposite orders, each by more than any stated margin, and it's otherwise too close to tell if one is within that margin. Signs are counted likewise. A percentage is null where the mean size is within the margin. Agreement between methods doesn't show that they're right.", "quantities": [{"quantity": "the largest rise on the whole way from the reactants to the products, any desorption included, in eV", "methods_and_checks": [{"for": ["H", "NH₂", "OH"], "about": "Plane-wave PAW DFT on slabs in VASP 6.6.1, with no zero-point terms. A learned potential proposed the structures, r²SCAN+rVV10 converged them, and any other method is a single point on those. This sort of step hasn't been checked against measurements. Where 17 of our saddles' energies from the gas were set against experiments, mostly for small molecules on silicon and metals, r²SCAN+rVV10 was off by 0.38 eV on average (70% of their mean size), and too low in 16. On the same structures the error was 0.30 eV (55%) in rev-vdW-DF2, 0.28 eV (51%) in RPBE. These checks, and any counts of repeated searches, are from calculations in our DFT code, another code. On our DFT code's structures for 81 cases, VASP's barriers and energies differed from that code's by a mean 0.016 eV in r²SCAN+rVV10 (1.4% of their mean size), by 0.009 eV or less in HSE06-D3(BJ) and RPBE (under 1%), and by 0.031 eV in rev-vdW-DF2 (3%). In the 38 quickest of 64 cases that were repeated whole, r²SCAN+rVV10's values differed by a median 0.013 eV (1%). But three of those searches ended with another path or site, and had values up to fourfold, or 1.5 eV, apart. RPBE has no dispersion term, so can put a state that dispersion binds, as it does a large adsorbed molecule, far too high. The methods' agreement is therefore also counted without it. A value “on a cluster” is a hybrid's on the slab, corrected to the named method on a cluster that is cut from it, and so isn't independent of that hybrid's."}, {"for": ["O"], "about": "Plane-wave PAW DFT on slabs in VASP 6.6.1, with no zero-point terms. A learned potential proposed the structures, r²SCAN+rVV10 converged them, and any other method is a single point on those. This sort of step hasn't been checked against measurements. Where 17 of our saddles' energies from the gas were set against experiments, mostly for small molecules on silicon and metals, r²SCAN+rVV10 was off by 0.38 eV on average (70% of their mean size), and too low in 16. On the same structures the error was 0.30 eV (55%) in rev-vdW-DF2, 0.28 eV (51%) in RPBE. These checks, and any counts of repeated searches, are from calculations in our DFT code, another code. On our DFT code's structures for 81 cases, VASP's barriers and energies differed from that code's by a mean 0.016 eV in r²SCAN+rVV10 (1.4% of their mean size), by 0.009 eV or less in HSE06-D3(BJ) and RPBE (under 1%), and by 0.031 eV in rev-vdW-DF2 (3%). In the 38 quickest of 64 cases that were repeated whole, r²SCAN+rVV10's values differed by a median 0.013 eV (1%). But three of those searches ended with another path or site, and had values up to fourfold, or 1.5 eV, apart. RPBE has no dispersion term, so can put a state that dispersion binds, as it does a large adsorbed molecule, far too high. The methods' agreement is therefore also counted without it."}], "members": [{"member": "H", "note": "Its radical was aimed by rule, with no wider search.", "r²SCAN+rVV10": 0.04, "CCSD(T) on a cluster": 0.31, "HSE06-D3(BJ)": 0.11, "rev-vdW-DF2": 0.05, "RPBE": 0.1, "ωB97M-V on a cluster": 0.27}, {"member": "NH₂", "note": "Its value was withheld."}, {"member": "O", "note": "No path was found."}, {"member": "OH", "note": "No saddle was found. Its path starts with one bond already parted, for which no saddle was located. Its radical was aimed by rule, with no wider search.", "r²SCAN+rVV10": 0.25, "CCSD(T) on a cluster": 0.18, "HSE06-D3(BJ)": 0.22, "rev-vdW-DF2": 0.24, "RPBE": 0.06, "ωB97M-V on a cluster": 0.2}], "agreement": {"margin": 0.03, "all methods but CCSD(T) on a cluster and RPBE and ωB97M-V on a cluster": {"on_each_member's_sign": {"agree": 2, "disagree": 0}, "on_each_pair's_order": {"agree": 1, "disagree": 0}}, "all methods": {"on_each_member's_sign": {"agree": 2, "disagree": 0}, "on_each_pair's_order": {"agree": 0, "disagree": 1}}, "HSE06-D3(BJ) against r²SCAN+rVV10": {"on_each_member's_sign": {"agree": 2, "disagree": 0}, "on_each_pair's_order": {"agree": 1, "disagree": 0}, "mean_difference": 0.02, "mean_absolute_difference_as_percent_of_the_mean_size": 34.5, "mean_absolute_difference_in_changes_between_members_as_percent_of_their_mean_size": 47.6}, "rev-vdW-DF2 against r²SCAN+rVV10": {"on_each_member's_sign": {"agree": 2, "disagree": 0}, "on_each_pair's_order": {"agree": 1, "disagree": 0}, "mean_difference": 0.0, "mean_absolute_difference_as_percent_of_the_mean_size": 6.9, "mean_absolute_difference_in_changes_between_members_as_percent_of_their_mean_size": 9.5}, "CCSD(T) on a cluster against r²SCAN+rVV10": {"on_each_member's_sign": {"agree": 2, "disagree": 0}, "on_each_pair's_order": {"agree": 0, "disagree": 1}, "mean_difference": 0.1, "mean_absolute_difference_as_percent_of_the_mean_size": 117.2, "mean_absolute_difference_in_changes_between_members_as_percent_of_their_mean_size": 161.9}, "RPBE against r²SCAN+rVV10": {"on_each_member's_sign": {"agree": 2, "disagree": 0}, "on_each_pair's_order": {"agree": 0, "disagree": 1}, "mean_difference": -0.065, "mean_absolute_difference_as_percent_of_the_mean_size": 86.2, "mean_absolute_difference_in_changes_between_members_as_percent_of_their_mean_size": 119.0}, "ωB97M-V on a cluster against r²SCAN+rVV10": {"on_each_member's_sign": {"agree": 2, "disagree": 0}, "on_each_pair's_order": {"agree": 0, "disagree": 1}, "mean_difference": 0.09, "mean_absolute_difference_as_percent_of_the_mean_size": 96.6, "mean_absolute_difference_in_changes_between_members_as_percent_of_their_mean_size": 133.3}}}, {"quantity": "the saddle's energy from the gas, in eV", "methods_and_checks": [{"for": ["H", "NH₂", "OH"], "about": "Plane-wave PAW DFT on slabs in VASP 6.6.1, with no zero-point terms. A learned potential proposed the structures, r²SCAN+rVV10 converged them, and any other method is a single point on those. This sort of step hasn't been checked against measurements. Where 17 of our saddles' energies from the gas were set against experiments, mostly for small molecules on silicon and metals, r²SCAN+rVV10 was off by 0.38 eV on average (70% of their mean size), and too low in 16. On the same structures the error was 0.30 eV (55%) in rev-vdW-DF2, 0.28 eV (51%) in RPBE. These checks, and any counts of repeated searches, are from calculations in our DFT code, another code. On our DFT code's structures for 81 cases, VASP's barriers and energies differed from that code's by a mean 0.016 eV in r²SCAN+rVV10 (1.4% of their mean size), by 0.009 eV or less in HSE06-D3(BJ) and RPBE (under 1%), and by 0.031 eV in rev-vdW-DF2 (3%). In the 38 quickest of 64 cases that were repeated whole, r²SCAN+rVV10's values differed by a median 0.013 eV (1%). But three of those searches ended with another path or site, and had values up to fourfold, or 1.5 eV, apart. RPBE has no dispersion term, so can put a state that dispersion binds, as it does a large adsorbed molecule, far too high. The methods' agreement is therefore also counted without it. A value “on a cluster” is a hybrid's on the slab, corrected to the named method on a cluster that is cut from it, and so isn't independent of that hybrid's."}, {"for": ["O"], "about": "Plane-wave PAW DFT on slabs in VASP 6.6.1, with no zero-point terms. A learned potential proposed the structures, r²SCAN+rVV10 converged them, and any other method is a single point on those. This sort of step hasn't been checked against measurements. Where 17 of our saddles' energies from the gas were set against experiments, mostly for small molecules on silicon and metals, r²SCAN+rVV10 was off by 0.38 eV on average (70% of their mean size), and too low in 16. On the same structures the error was 0.30 eV (55%) in rev-vdW-DF2, 0.28 eV (51%) in RPBE. These checks, and any counts of repeated searches, are from calculations in our DFT code, another code. On our DFT code's structures for 81 cases, VASP's barriers and energies differed from that code's by a mean 0.016 eV in r²SCAN+rVV10 (1.4% of their mean size), by 0.009 eV or less in HSE06-D3(BJ) and RPBE (under 1%), and by 0.031 eV in rev-vdW-DF2 (3%). In the 38 quickest of 64 cases that were repeated whole, r²SCAN+rVV10's values differed by a median 0.013 eV (1%). But three of those searches ended with another path or site, and had values up to fourfold, or 1.5 eV, apart. RPBE has no dispersion term, so can put a state that dispersion binds, as it does a large adsorbed molecule, far too high. The methods' agreement is therefore also counted without it."}], "members": [{"member": "H", "note": "Its radical was aimed by rule, with no wider search.", "r²SCAN+rVV10": -0.05, "CCSD(T) on a cluster": 0.31, "HSE06-D3(BJ)": 0.11, "rev-vdW-DF2": -0.11, "RPBE": 0.08, "ωB97M-V on a cluster": 0.27}, {"member": "NH₂", "note": "Its own record lists a doubt. Its radical was aimed by rule, with no wider search. It takes a hydrogen bond from an OH neither at the path's start nor at its top saddle. Its adsorption energy and barrier count from a deeper well that another case found, whereas most aimed steps' count from their own path's start.", "r²SCAN+rVV10": -0.08, "CCSD(T) on a cluster": 0.29, "HSE06-D3(BJ)": 0.02, "rev-vdW-DF2": -0.22, "RPBE": 0.09, "ωB97M-V on a cluster": 0.23}, {"member": "O", "note": "No path was found."}, {"member": "OH", "note": "A path with no barrier was found."}], "agreement": {"margin": 0.03, "all methods but CCSD(T) on a cluster and RPBE and ωB97M-V on a cluster": {"on_each_member's_sign": {"agree": 0, "disagree": 1, "too_close_to_tell": 1}, "on_each_pair's_order": {"agree": 0, "disagree": 0, "too_close_to_tell": 1}}, "all methods": {"on_each_member's_sign": {"agree": 0, "disagree": 2}, "on_each_pair's_order": {"agree": 0, "disagree": 0, "too_close_to_tell": 1}}, "HSE06-D3(BJ) against r²SCAN+rVV10": {"on_each_member's_sign": {"agree": 0, "disagree": 1, "too_close_to_tell": 1}, "on_each_pair's_order": {"agree": 0, "disagree": 0, "too_close_to_tell": 1}, "mean_difference": 0.13, "mean_absolute_difference_as_percent_of_the_mean_size": 200.0, "mean_absolute_difference_in_changes_between_members_as_percent_of_their_mean_size": null}, "rev-vdW-DF2 against r²SCAN+rVV10": {"on_each_member's_sign": {"agree": 2, "disagree": 0}, "on_each_pair's_order": {"agree": 0, "disagree": 0, "too_close_to_tell": 1}, "mean_difference": -0.1, "mean_absolute_difference_as_percent_of_the_mean_size": 153.8, "mean_absolute_difference_in_changes_between_members_as_percent_of_their_mean_size": null}, "CCSD(T) on a cluster against r²SCAN+rVV10": {"on_each_member's_sign": {"agree": 0, "disagree": 2}, "on_each_pair's_order": {"agree": 0, "disagree": 0, "too_close_to_tell": 1}, "mean_difference": 0.365, "mean_absolute_difference_as_percent_of_the_mean_size": 561.5, "mean_absolute_difference_in_changes_between_members_as_percent_of_their_mean_size": null}, "RPBE against r²SCAN+rVV10": {"on_each_member's_sign": {"agree": 0, "disagree": 2}, "on_each_pair's_order": {"agree": 0, "disagree": 0, "too_close_to_tell": 1}, "mean_difference": 0.15, "mean_absolute_difference_as_percent_of_the_mean_size": 230.8, "mean_absolute_difference_in_changes_between_members_as_percent_of_their_mean_size": null}, "ωB97M-V on a cluster against r²SCAN+rVV10": {"on_each_member's_sign": {"agree": 0, "disagree": 2}, "on_each_pair's_order": {"agree": 0, "disagree": 0, "too_close_to_tell": 1}, "mean_difference": 0.315, "mean_absolute_difference_as_percent_of_the_mean_size": 484.6, "mean_absolute_difference_in_changes_between_members_as_percent_of_their_mean_size": null}}}, {"quantity": "the adsorption energy, in eV", "methods_and_checks": ["Plane-wave PAW DFT on slabs in VASP 6.6.1, with no zero-point terms. A learned potential proposed the structures, r²SCAN+rVV10 converged them, and any other method is a single point on those. This sort of step hasn't been checked against measurements. Where 17 of our saddles' energies from the gas were set against experiments, mostly for small molecules on silicon and metals, r²SCAN+rVV10 was off by 0.38 eV on average (70% of their mean size), and too low in 16. On the same structures the error was 0.30 eV (55%) in rev-vdW-DF2, 0.28 eV (51%) in RPBE. These checks, and any counts of repeated searches, are from calculations in our DFT code, another code. On our DFT code's structures for 81 cases, VASP's barriers and energies differed from that code's by a mean 0.016 eV in r²SCAN+rVV10 (1.4% of their mean size), by 0.009 eV or less in HSE06-D3(BJ) and RPBE (under 1%), and by 0.031 eV in rev-vdW-DF2 (3%). In the 38 quickest of 64 cases that were repeated whole, r²SCAN+rVV10's values differed by a median 0.013 eV (1%). But three of those searches ended with another path or site, and had values up to fourfold, or 1.5 eV, apart. RPBE has no dispersion term, so can put a state that dispersion binds, as it does a large adsorbed molecule, far too high. The methods' agreement is therefore also counted without it. A value “on a cluster” is a hybrid's on the slab, corrected to the named method on a cluster that is cut from it, and so isn't independent of that hybrid's."], "members": [{"member": "H", "note": "Its radical was aimed by rule, with no wider search.", "r²SCAN+rVV10": -0.07, "CCSD(T) on a cluster": 0.14, "HSE06-D3(BJ)": 0.05, "rev-vdW-DF2": -0.08, "RPBE": 0.1, "ωB97M-V on a cluster": 0.15}, {"member": "NH₂", "note": "Its own record lists a doubt. Its radical was aimed by rule, with no wider search. It takes a hydrogen bond from an OH neither at the path's start nor at its top saddle. Its adsorption energy and barrier count from a deeper well that another case found, whereas most aimed steps' count from their own path's start.", "r²SCAN+rVV10": -0.4, "CCSD(T) on a cluster": -0.39, "HSE06-D3(BJ)": -0.4, "rev-vdW-DF2": -0.38, "RPBE": -0.11, "ωB97M-V on a cluster": -0.39}], "agreement": {"margin": 0.03, "all methods but CCSD(T) on a cluster and RPBE and ωB97M-V on a cluster": {"on_each_member's_sign": {"agree": 1, "disagree": 1}, "on_each_pair's_order": {"agree": 1, "disagree": 0}}, "all methods": {"on_each_member's_sign": {"agree": 1, "disagree": 1}, "on_each_pair's_order": {"agree": 1, "disagree": 0}}, "HSE06-D3(BJ) against r²SCAN+rVV10": {"on_each_member's_sign": {"agree": 1, "disagree": 1}, "on_each_pair's_order": {"agree": 1, "disagree": 0}, "mean_difference": 0.06, "mean_absolute_difference_as_percent_of_the_mean_size": 25.5, "mean_absolute_difference_in_changes_between_members_as_percent_of_their_mean_size": 36.4}, "rev-vdW-DF2 against r²SCAN+rVV10": {"on_each_member's_sign": {"agree": 2, "disagree": 0}, "on_each_pair's_order": {"agree": 1, "disagree": 0}, "mean_difference": 0.005, "mean_absolute_difference_as_percent_of_the_mean_size": 6.4, "mean_absolute_difference_in_changes_between_members_as_percent_of_their_mean_size": 9.1}, "CCSD(T) on a cluster against r²SCAN+rVV10": {"on_each_member's_sign": {"agree": 1, "disagree": 1}, "on_each_pair's_order": {"agree": 1, "disagree": 0}, "mean_difference": 0.11, "mean_absolute_difference_as_percent_of_the_mean_size": 46.8, "mean_absolute_difference_in_changes_between_members_as_percent_of_their_mean_size": 60.6}, "RPBE against r²SCAN+rVV10": {"on_each_member's_sign": {"agree": 1, "disagree": 1}, "on_each_pair's_order": {"agree": 1, "disagree": 0}, "mean_difference": 0.23, "mean_absolute_difference_as_percent_of_the_mean_size": 97.9, "mean_absolute_difference_in_changes_between_members_as_percent_of_their_mean_size": 36.4}, "ωB97M-V on a cluster against r²SCAN+rVV10": {"on_each_member's_sign": {"agree": 1, "disagree": 1}, "on_each_pair's_order": {"agree": 1, "disagree": 0}, "mean_difference": 0.115, "mean_absolute_difference_as_percent_of_the_mean_size": 48.9, "mean_absolute_difference_in_changes_between_members_as_percent_of_their_mean_size": 63.6}}}, {"quantity": "the reaction energy, in eV", "methods_and_checks": [{"for": ["H", "NH₂", "OH"], "about": "Plane-wave PAW DFT on slabs in VASP 6.6.1, with no zero-point terms. A learned potential proposed the structures, r²SCAN+rVV10 converged them, and any other method is a single point on those. This sort of step hasn't been checked against measurements. Where 17 of our saddles' energies from the gas were set against experiments, mostly for small molecules on silicon and metals, r²SCAN+rVV10 was off by 0.38 eV on average (70% of their mean size), and too low in 16. On the same structures the error was 0.30 eV (55%) in rev-vdW-DF2, 0.28 eV (51%) in RPBE. These checks, and any counts of repeated searches, are from calculations in our DFT code, another code. On our DFT code's structures for 81 cases, VASP's barriers and energies differed from that code's by a mean 0.016 eV in r²SCAN+rVV10 (1.4% of their mean size), by 0.009 eV or less in HSE06-D3(BJ) and RPBE (under 1%), and by 0.031 eV in rev-vdW-DF2 (3%). In the 38 quickest of 64 cases that were repeated whole, r²SCAN+rVV10's values differed by a median 0.013 eV (1%). But three of those searches ended with another path or site, and had values up to fourfold, or 1.5 eV, apart. RPBE has no dispersion term, so can put a state that dispersion binds, as it does a large adsorbed molecule, far too high. The methods' agreement is therefore also counted without it. A value “on a cluster” is a hybrid's on the slab, corrected to the named method on a cluster that is cut from it, and so isn't independent of that hybrid's."}, {"for": ["O"], "about": "Plane-wave PAW DFT on slabs in VASP 6.6.1, with no zero-point terms. A learned potential proposed the structures, r²SCAN+rVV10 converged them, and any other method is a single point on those. This sort of step hasn't been checked against measurements. Where 17 of our saddles' energies from the gas were set against experiments, mostly for small molecules on silicon and metals, r²SCAN+rVV10 was off by 0.38 eV on average (70% of their mean size), and too low in 16. On the same structures the error was 0.30 eV (55%) in rev-vdW-DF2, 0.28 eV (51%) in RPBE. These checks, and any counts of repeated searches, are from calculations in our DFT code, another code. On our DFT code's structures for 81 cases, VASP's barriers and energies differed from that code's by a mean 0.016 eV in r²SCAN+rVV10 (1.4% of their mean size), by 0.009 eV or less in HSE06-D3(BJ) and RPBE (under 1%), and by 0.031 eV in rev-vdW-DF2 (3%). In the 38 quickest of 64 cases that were repeated whole, r²SCAN+rVV10's values differed by a median 0.013 eV (1%). But three of those searches ended with another path or site, and had values up to fourfold, or 1.5 eV, apart. RPBE has no dispersion term, so can put a state that dispersion binds, as it does a large adsorbed molecule, far too high. The methods' agreement is therefore also counted without it."}], "members": [{"member": "H", "note": "Its radical was aimed by rule, with no wider search.", "r²SCAN+rVV10": -0.55, "CCSD(T) on a cluster": -0.37, "HSE06-D3(BJ)": -0.37, "rev-vdW-DF2": -0.58, "RPBE": -0.57, "ωB97M-V on a cluster": -0.38}, {"member": "NH₂", "note": "Its own record lists a doubt. Its radical was aimed by rule, with no wider search. It takes a hydrogen bond from an OH neither at the path's start nor at its top saddle. Its adsorption energy and barrier count from a deeper well that another case found, whereas most aimed steps' count from their own path's start.", "r²SCAN+rVV10": -0.69, "CCSD(T) on a cluster": -0.57, "HSE06-D3(BJ)": -0.7, "rev-vdW-DF2": -0.75, "RPBE": -0.73, "ωB97M-V on a cluster": -0.66}, {"member": "O", "r²SCAN+rVV10": -0.55, "HSE06-D3(BJ)": -0.44, "rev-vdW-DF2": -0.56, "RPBE": -0.74}, {"member": "OH", "note": "Its radical was aimed by rule, with no wider search.", "r²SCAN+rVV10": -1.15, "CCSD(T) on a cluster": -1.03, "HSE06-D3(BJ)": -1.12, "rev-vdW-DF2": -1.25, "RPBE": -1.21, "ωB97M-V on a cluster": -1.07}], "agreement": {"margin": 0.03, "all methods but CCSD(T) on a cluster and RPBE and ωB97M-V on a cluster": {"on_each_member's_sign": {"agree": 4, "disagree": 0}, "on_each_pair's_order": {"agree": 5, "disagree": 0, "too_close_to_tell": 1}}, "all methods": {"on_each_member's_sign": {"agree": 4, "disagree": 0}, "on_each_pair's_order": {"agree": 4, "disagree": 0, "too_close_to_tell": 2}}, "HSE06-D3(BJ) against r²SCAN+rVV10": {"on_each_member's_sign": {"agree": 4, "disagree": 0}, "on_each_pair's_order": {"agree": 5, "disagree": 0, "too_close_to_tell": 1}, "mean_difference": 0.0775, "mean_absolute_difference_as_percent_of_the_mean_size": 11.2, "mean_absolute_difference_in_changes_between_members_as_percent_of_their_mean_size": 33.5}, "rev-vdW-DF2 against r²SCAN+rVV10": {"on_each_member's_sign": {"agree": 4, "disagree": 0}, "on_each_pair's_order": {"agree": 5, "disagree": 0, "too_close_to_tell": 1}, "mean_difference": -0.05, "mean_absolute_difference_as_percent_of_the_mean_size": 6.8, "mean_absolute_difference_in_changes_between_members_as_percent_of_their_mean_size": 15.5}, "RPBE against r²SCAN+rVV10": {"on_each_member's_sign": {"agree": 4, "disagree": 0}, "on_each_pair's_order": {"agree": 4, "disagree": 0, "too_close_to_tell": 2}, "mean_difference": -0.0775, "mean_absolute_difference_as_percent_of_the_mean_size": 10.5, "mean_absolute_difference_in_changes_between_members_as_percent_of_their_mean_size": 27.3}, "CCSD(T) on a cluster against r²SCAN+rVV10": {"on_each_member's_sign": {"agree": 3, "disagree": 0}, "on_each_pair's_order": {"agree": 3, "disagree": 0}, "mean_difference": 0.14, "mean_absolute_difference_as_percent_of_the_mean_size": 17.6, "mean_absolute_difference_in_changes_between_members_as_percent_of_their_mean_size": 10.0}, "ωB97M-V on a cluster against r²SCAN+rVV10": {"on_each_member's_sign": {"agree": 3, "disagree": 0}, "on_each_pair's_order": {"agree": 3, "disagree": 0}, "mean_difference": 0.0933, "mean_absolute_difference_as_percent_of_the_mean_size": 11.7, "mean_absolute_difference_in_changes_between_members_as_percent_of_their_mean_size": 23.3}}}]}